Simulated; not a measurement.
{"formula": "La3NiAlS7", "space_group": "P6_3", "property": "surface energy and band edges", "of": {"face": "(1 0 -1 0)", "termination": "half a plane of Ni, with S at 0.77 Å beneath it as cut"}, "method": {"name": "r²SCAN on a slab, with HSE06 for the band edges that are marked so", "program": "dft", "known_error": "Magnets with a gap are untested, and on ten faces of other crystals ionisation energies were on average 0.8 eV too low in r²SCAN and 0.4 eV off in HSE06, and up to 1.7 and 1.1 too low."}, "notes": ["Those differ slightly, which adds to the error of any difference between the runs, and can by itself fail a check.", "The slab was started in the crystal's magnetic order, and no other was tried at the face.", "The band edges are the crystal's own, and leave out the face's states in the gap.", "The moments are sizes, for each element's outermost atoms, however deep those lie. Each is within a sphere whose radius is about 0.4 of its atom's shortest bond, so a change in that bond at the face changes the value by that alone.", "The cut leaves half of one plane on each side, and a face that ends in a whole plane can have very different values.", "The cut breaks 9.7 La–S (2.89 to 3.06 Å) and 9.7 Ni–S (2.46 to 2.53 Å) bonds per nm², for the two new faces together.", "The slab's atoms weren't shaken in DFT, so any distortion that orders the orbitals at the face may have been missed. In our tests with a U on six faces whose ions have a choice of orbitals, shaking lowered two surface energies, by 12 and 23%.", "The slab is bare and stoichiometric. A learned potential (PET-OMat) chose its cut and starting positions, from which r²SCAN relaxed it, with its middle held. A reconstruction may have been missed.", "The remaining notes are on the crystal's structure and ground state.", "r²SCAN can choose the wrong magnetic order, or give one to a crystal that really has none."], "caution": "The crystal's structure or ground state is in some doubt; see the notes after the results.", "values": {"surface_energy_J_per_m2": 0.72, "ionisation_energy_eV": 5.61, "electron_affinity_eV": 3.93, "ionisation_energy_hse06_eV": 6.07, "electron_affinity_hse06_eV": 3.1, "gap_at_face_eV": 0.97, "filled_surface_states_above_valence_top_eV": 0.16, "empty_surface_states_below_conduction_bottom_eV": 0.55, "tensile_surface_stress_averaged_over_directions_N_per_m": -0.1, "outer_atoms_move_out_from_slab_middle_A": {"Ni": -0.63}, "moment_within_spheres_of_topmost_atoms_μB": {"Ni": 1.27}, "their_moment_within_spheres_in_the_crystal_μB": {"Ni": 1.39}}, "structure": {"cell": {"a": 10.134, "c": 6.13}, "sites": [["La", "6c", 0.1439, 0.3736, 0], ["Ni", "2a", 0, 0, 0.3053], ["Al", "2b", "1/3", "2/3", 0.4229], ["S", "2b", "1/3", "2/3", 0.7846], ["S", "6c", 0.0875, 0.2227, 0.5644], ["S", "6c", 0.0999, 0.579, 0.2793]], "relaxed_in": "r²SCAN", "starting_structure": "a calculated one from the Materials Project", "slab": {"atoms": 72, "thickness_A": 26.3, "surface_cell": {"a": 6.13, "b": 10.13, "gamma": 90.0}}}, "ground_state": {"method": "r²SCAN", "program": "dft", "energy_above_hull_meV_per_atom": 0, "magnetic_order": "antiferromagnetic"}, "notes_on_the_results": {"notes": ["Another cut of this face gives 0.8 J/m², as the mean of its two sides.", "The remaining notes are on the crystal's structure and ground state.", "Without a U, the gap in r²SCAN of a compound with moments on an open d shell can be several times too narrow."]}, "run_times": {"this_property": ["The learned potential PET-OMat, first guess at the structure, which DFT may not use (24 atoms): 16 s on 4 vCPUs (AMD EPYC).", "The learned potential PET-OMat, screening and relaxations of candidate slabs, 6 runs: from 70 s (at most 96 atoms, 1 face) to 6.9 min (at most 96 atoms, 12 faces) on 16 vCPUs, summing to 17 min.", "r²SCAN single point, 26 runs (spin-polarised): from 26 s (24 atoms, 28 k-points) to 7.0 min (24 atoms, 456 k-points) on 16 vCPUs (AMD EPYC), summing to 71 min.", "r²SCAN single point (120 atoms, 24 k-points, spin-polarised, cell with vacuum): 16 min on 32 vCPUs (AMD EPYC).", "r²SCAN single point, 3 runs (24 atoms, spin-polarised): from 33 s (16 k-points) to 71 s (20 k-points) on 4 vCPUs (AMD EPYC), summing to 2.8 min.", "r²SCAN relaxation in a fixed cell, 8 runs (spin-polarised, cell with vacuum): from 90 s (48 atoms, 6 k-points, 6 steps) to 8.3 min (96 atoms, 8 k-points, 7 steps) on 16 vCPUs (AMD EPYC), summing to 28 min.", "r²SCAN single point with band energies, 4 runs (bands at 17 k-points, spin-polarised, cell with vacuum): from 4.8 min (72 atoms, 15 k-points) to 9.3 min (96 atoms, 10 k-points) on 16 vCPUs (AMD EPYC), summing to 28 min.", "r²SCAN single point with band energies (24 atoms, 16 k-points, bands at 1 k-point, spin-polarised): 33 s on 4 vCPUs (AMD EPYC).", "HSE06 single point with band energies (24 atoms, 16 k-points, bands at 2 k-points, spin-polarised): 2.2 min on 16 vCPUs (AMD EPYC).", "HSE06 single point, unfinished (48 atoms, 6 k-points, spin-polarised, cell with vacuum): 5.0 h on 16 vCPUs (AMD EPYC).", "HSE06 single point (48 atoms, 4 k-points, spin-polarised, cell with vacuum): 79 min on 16 vCPUs (AMD EPYC).", "HSE06 single point, 2 runs (72 atoms, spin-polarised, cell with vacuum): 48 min (2 k-points) and 53 min (3 k-points) on 32 vCPUs (AMD EPYC).", "r²SCAN single point, 2 runs (72 atoms, spin-polarised, cell with vacuum): 3.9 min (4 k-points) and 26 min (36 k-points) on 16 vCPUs (AMD EPYC).", "r²SCAN single point, 2 runs (96 atoms, 30 k-points, spin-polarised, cell with vacuum): 1.9 to 2.0 h each on 32 vCPUs (AMD EPYC).", "r²SCAN single point, with its SCF unconverged (96 atoms, 30 k-points, spin-polarised, cell with vacuum): 2.0 h on 32 vCPUs (AMD EPYC).", "r²SCAN single point, out of memory (96 atoms, 30 k-points, spin-polarised, cell with vacuum): 3 s on 32 vCPUs (AMD EPYC).", "Together these used 401 vCPU-hours.", "These runs were for 10 cuts of its faces together."]}}